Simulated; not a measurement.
{"formula": "La8YIn2", "space_group": "Immm", "property": "magnetic ground state among collinear orders", "method": {"name": "r²SCAN", "program": "dft", "known_error": "On metals with no moment on V to Ni or in an f shell in our tests, it told rightly whether a magnet has a net moment or is an antiferromagnet in 4 of 7, gave moments to 7 of 18 that have no magnetic order, and made weak magnets' moments several times too large. Its competing phases and elements may have used any of our builds. Put on one zero, their energies agreed within 0.13 meV per atom in nine of ten, but about one magnetic run in fifty ended in another state."}, "notes": ["The moments are spins alone, and a site's is that within a sphere whose radius is about 0.4 of its atom's shortest bond.", "A label such as La1 counts that element's sites, in the structure's order."], "caution": "Some of these results are doubtful; see the notes after them.", "structure": {"cell": {"a": 5.314, "b": 9.106, "c": 16.004}, "sites": [["La", "4g", 0, 0.3309, 0], ["La", "4i", 0, 0, 0.1493], ["La", "8l", 0, 0.216, 0.3423], ["Y", "2b", 0, 0.5, 0.5], ["In", "4j", 0.5, 0, 0.3029]], "relaxed_in": "r²SCAN", "starting_structure": "a calculated one from the Alexandria database"}, "values": {"magnetic_order": "antiferromagnetic", "kind_of_order_is_decided_in_this_method": false, "net_moment_μB_per_formula_unit": 0.0, "site_moments_μB": {"La1": [0.06, -0.06], "La2": [0.18, -0.18], "La3": [0.12, -0.12], "Y": [0.21, -0.21]}, "list_of_orders": [{"order": "the ground state's order (spins opposed in none of the Y–Y pairs at 5.29 Å and all of the La2–La2 pairs at 6.17 Å)", "energy_meV_per_magnetic_atom": -0.3}, {"order": "parallel spins (0.1 μB on La)", "energy_meV_per_magnetic_atom": 0}, {"order": "spins opposed in all of the Y–Y pairs at 5.29 Å (no moment on La)", "energy_meV_per_magnetic_atom": 1.2}]}, "ground_state": {"method": "r²SCAN", "program": "dft", "energy_above_hull_meV_per_atom": 86}, "notes_on_the_results": {"notes": ["A second start reached a lower form with another magnetic state, so the kind of order isn't decided.", "By their coarse meshes of k-points, the list's energies can be several meV off.", "Started from a learned potential's guess instead, DFT relaxes the crystal into another form, with space group Immm and 34.04 Å³ per atom, which is 17 meV per atom lower, and which the energy above the hull doesn't count. That form has no moments.", "The magnetic order is undecided, since the lowest states are too close to rank with confidence. One of them has a net moment of 1.8 μB per formula unit, and the values are for another. Spins are parallel out to 3.61 Å, and opposed in all of the La2–La3 pairs at 3.66 Å and in none at 3.71 Å. The spins form (001) layers 2.5 to 3.1 Å apart, three up and three down. DFT often gives a metal weak moments that the real one lacks, so this one's may not be real.", "This is the lowest state found from seven collinear starts. The list's distances and energies, per magnetic atom, are from rougher runs with fewer k-points, on the structure relaxed from parallel spins. With the two compared states relaxed and with the full k-points, this state lies 0.3 meV per magnetic atom below parallel spins. The list leaves out the state without moments, which lies at +1.8. The atoms that count as magnetic here are 3/4 of the La and all of the Y."]}}